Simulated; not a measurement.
{"material": "amorphous Zr₂Al₂O₇", "defect": "Zr in place of Al", "method": "These results are calculated by density functional theory, in the hybrid HSE06 unless a key names another functional. The film is modelled by 6 periodic cells, with no surface, which were chosen from 8 for a low energy and a wide gap. First the learned potential PET-MAD-S 1.6 quenched them from the melt at about 60 K/ps, with springs to keep hot anions from pairing. r²SCAN then aged each by keeping whichever of over 100 local disturbances lowered it, and r²SCAN+rVV10 relaxed it to zero stress. Plain r²SCAN then relaxed its atoms once more. Each site is a random Al atom of a cell. The film only relaxes about the defect, and isn't melted or annealed with it, so an impurity that was there during growth may be bonded otherwise. Our plane-wave PAW DFT code relaxed each charge at fixed volume and spin, first in r²SCAN (500 eV) from distorted starts and from the neighbouring charges' structures, and then in HSE06 (450 eV) from the best of those, at Γ. Spin–orbit coupling and zero-point motion are left out. Charged cells have Kumagai and Oba's correction, and vertical levels that of Gake et al., both in our own code, with the film's dielectric constants from perturbation theory in r²SCAN, at Γ in one to three of its cells.", "known_error": "In our tests, mostly on vacancies, H and main-group guests in oxides and nitrides, a site's thermodynamic level in HSE06 moved by 0.05 eV in VASP at the same structures (root mean square), by 0.2 in a cell four times as large, and by 0.2 with 60% more starts, which moved a mean of six sites by 0.1. Most hardly moved, and a few by 1 eV or more. Those starts moved HSE06's vertical levels by 0.4 eV, and formation energies in both HSE06 and r²SCAN by 0.2, apart from two sites in Si₃N₄. Where we compared them, HSE06's gaps of such cells lay from about 1.5 eV under measured ones (SiO₂ and AlN) to about 1 over (Nb₂O₅), so whether a level near an edge is in a real film's gap isn't settled.", "check_against_measurements": "In HSE06, eleven vertical levels in amorphous oxides were 0.9 eV from measured absorption, photoemission and detrapping energies (root mean square), which misses our bar of 0.6, though an absorption also has the attraction that these leave out. The error in a change was 1.2 eV, against 2.1 for predicting none. HSE06's thermodynamic levels in two silicate glasses failed against redox potentials in melts: under 80% of pairs were in order, and changes were worse than predicting none. A melt compensates each charge and these cells don't, and the errors follow the defect's charge, by about 1 eV for each unit.", "definitions": "A level is the Fermi level at which two relaxed charges are equal in energy, whatever barrier lies between them. A vertical level keeps the atoms of its first charge, and has no attraction between electron and hole. Each method's edges are its own highest filled and lowest empty levels of the same cell with nothing added. They can be tail states, and they and the film's own traps can lie on the miscoordinated atoms that a fast quench leaves. U is the level at which a charge gains an electron less that at which it loses one. It is given only at sites where every carrier is on or beside the defect, and the spin on the Zr changes in both steps with no bond between anions made or broken, so its mean needn't be the difference of the mean levels. A carrier counts as spread if under about half of it lies in a sphere of 15 atoms' volume. So small a cell can't hold a shallow, hydrogen-like state. A state with no unpaired electron is spin-restricted. Each method has its own state of each charge, which is the lowest that it found, except that one with a spread carrier has to be 0.7 eV lower to count, and one with a carrier trapped elsewhere 0.5 eV. Charges that weren't tried can be lower, as the film itself can trap further carriers. A bond is any contact within 0.45 Å of the covalent radii's sum that no third atom bridges at over 80°. Formation energies have the Fermi level at the method's own valence edge, and exchange atoms with ω-Zr and fcc Al. They leave out what the glass itself gained, where undoing the defect shows a gain. If the Zr held all the change, its formal valence would be the charge plus 3. An atom's spin or share is that in its Voronoi cell.", "charges_tried": ["+1", "0", "−1"], "site": "4 of 6", "place_angstrom": [8.62, 1.6, 8.9], "bonds_of_the_Al_that_was_there_in_r2scan": "O at 1.82, O at 1.83, O at 1.84, O at 1.84, O at 1.87 Å", "the_host_cells_atoms_by_number_of_bonds_in_r2scan": {"Al": {"4": 10, "5": 8, "6": 2}, "O": {"2": 2, "3": 54, "4": 13, "5": 1}, "Zr": {"5": 1, "6": 8, "7": 10, "8": 1}}, "structure_before_relaxing_made_from_the_r2scan_host": {"lattice_angstrom": [[10.825, 0.363, -0.146], [0.36, 10.8, 0.11], [-0.147, 0.114, 10.931]], "positions_angstrom": {"Al1": [7.58, 10.21, 0.3], "Al2": [9.9, 3.07, 6.56], "Al3": [7.28, 7.01, 9.49], "Al4": [2.55, 7.29, 1.94], "Al5": [4.23, 2.61, 1.33], "Al6": [7.4, 5.77, 1.21], "Al7": [0.47, 0.32, 7.69], "Al8": [0.63, 0.97, 4.49], "Al9": [3.41, 1.1, 4.15], "Al10": [5.43, 6.5, 3.53], "Al11": [4.3, 4.5, 7.26], "Al12": [2.96, 9.18, 3.81], "Al13": [6.0, 3.12, 3.83], "Al14": [-0.04, 1.85, 0.77], "Al15": [7.26, 8.46, 2.86], "Al16": [5.66, 9.37, 5.38], "Al17": [8.4, 4.58, 8.65], "Al18": [2.14, 2.72, 6.81], "Al19": [8.94, 8.15, 7.1], "O20": [10.21, 2.54, 4.97], "O21": [6.53, 9.32, 1.5], "O22": [3.67, 8.76, 9.24], "O23": [0.43, 10.71, 1.55], "O24": [4.21, 10.71, 0.08], "O25": [4.81, 0.51, 8.17], "O26": [4.79, 2.16, 4.75], "O27": [2.15, 1.82, 5.27], "O28": [8.53, 4.0, 7.0], "O29": [3.69, 6.69, 3.3], "O30": [4.61, 6.11, 6.29], "O31": [0.76, 6.1, 5.64], "O32": [2.18, 10.78, 3.63], "O33": [6.29, 4.76, 0.22], "O34": [-0.23, 4.74, 3.29], "O35": [3.4, 4.2, 1.33], "O36": [8.05, 9.9, 3.7], "O37": [4.32, 10.17, 4.61], "O38": [8.63, 4.89, 4.64], "O39": [10.26, 11.22, 3.91], "O40": [4.17, 5.38, 8.77], "O41": [3.5, 7.03, 0.4], "O42": [6.34, 9.62, 10.0], "O43": [1.32, 6.0, 1.52], "O44": [7.97, 8.26, 8.53], "O45": [9.11, 2.29, 1.45], "O46": [7.23, 1.41, 7.67], "O47": [8.36, 7.0, 5.92], "O48": [5.66, 8.69, 7.03], "O49": [9.15, 9.68, 1.04], "O50": [2.59, 8.17, 5.22], "O51": [3.8, 2.76, 7.63], "O52": [1.46, 5.86, 9.66], "O53": [1.82, 1.6, 0.18], "O54": [6.36, 6.85, 2.08], "O55": [3.65, 8.99, 2.11], "O56": [10.57, 7.65, 7.48], "O57": [10.7, 8.15, 10.39], "O58": [1.82, 1.35, 8.07], "O59": [0.53, 3.49, 7.22], "O60": [8.59, 10.71, 9.57], "O61": [8.31, 6.47, 10.85], "O62": [1.35, 8.34, 2.83], "O63": [5.57, 7.18, 9.95], "O64": [4.28, 2.88, 10.47], "O65": [8.04, 4.44, 2.07], "O66": [5.87, 3.84, 6.74], "O67": [10.41, 8.63, 4.76], "O68": [6.79, 1.08, 0.3], "O69": [8.05, 3.19, 9.64], "O70": [8.78, 9.86, 6.69], "O71": [3.44, 1.49, 2.39], "O72": [2.33, 7.25, 7.62], "O73": [7.53, 2.31, 4.31], "O74": [1.0, 10.54, 6.13], "O75": [5.95, 4.93, 4.22], "O76": [0.12, 3.72, 0.63], "O77": [2.59, 4.58, 6.71], "O78": [10.08, 1.5, 10.01], "O79": [9.78, 1.59, 7.48], "O80": [2.48, 4.45, 4.0], "O81": [8.9, 7.62, 2.83], "O82": [6.11, 8.03, 4.27], "O83": [0.55, 2.24, 2.78], "O84": [1.88, 9.37, 0.04], "O85": [9.94, 5.39, 8.88], "O86": [7.17, 5.76, 8.25], "O87": [0.75, 9.53, 8.53], "O88": [5.77, 2.88, 2.13], "O89": [6.55, 10.82, 5.9], "Zr90": [4.49, 7.41, 8.03], "Zr91": [0.79, 5.48, 7.75], "Zr92": [1.76, 7.99, 9.61], "Zr93": [8.18, 0.37, 4.97], "Zr94": [7.35, 2.85, 0.66], "Zr95": [2.52, 10.81, 1.46], "Zr96": [4.41, 5.19, -0.19], "Zr97": [9.41, 3.4, 3.21], "Zr98": [10.46, 10.26, 10.58], "Zr99": [5.48, 1.82, 6.74], "Zr100": [9.79, 6.57, 4.32], "Zr101": [1.53, 4.06, 2.33], "Zr102": [7.21, 5.27, 6.0], "Zr103": [2.76, 5.99, 5.14], "Zr104": [10.26, 9.55, 2.82], "Zr105": [10.56, 6.12, 10.76], "Zr106": [4.77, 8.91, 11.19], "Zr107": [3.39, 1.39, 9.45], "Zr108": [0.95, 8.51, 6.37], "Zr109": [7.04, 10.16, 8.16], "Zr110": [8.62, 1.6, 8.9]}}, "gap_in_hse06_ev": 5.17, "gap_in_r2scan_ev": 4.0, "levels": [{"charges": "+1/0", "above_valence_edge_in_hse06_ev": 4.68, "below_conduction_edge_in_hse06_ev": 0.49, "above_valence_edge_in_r2scan_ev": 3.83}, {"charges": "0/−1", "above_valence_edge_in_hse06_ev": 4.11, "below_conduction_edge_in_hse06_ev": 1.06, "above_valence_edge_in_r2scan_ev": 3.26, "notes_on_hse06": ["Here a carrier lies mainly on the film's atoms beyond the defect's first neighbours at charge −1, in a trap that the film has anyway or that the defect made."]}, {"charges": "+1/−1", "above_valence_edge_in_hse06_ev": 4.39, "below_conduction_edge_in_hse06_ev": 0.78, "above_valence_edge_in_r2scan_ev": 3.55, "notes_on_hse06": ["Here a carrier lies mainly on the film's atoms beyond the defect's first neighbours at charge −1, in a trap that the film has anyway or that the defect made."]}], "states_in_hse06": [{"charge": "+1", "unpaired_electrons": 0, "lowest_of_the_charges_tried_at_fermi_levels": "below 4.39 eV", "formation_energy_in_r2scan_ev": -3.17, "correction_included_in_hse06_ev": 0.3, "bonds_of_the_added_Zr": "O at 2.00, O at 2.05, O at 2.05, O at 2.06, O at 2.10, O at 2.25, O at 2.84 Å", "unpaired_electrons_tried_in_either_method": [0], "starts": {"HSE06": 2, "r²SCAN": 8}, "largest_force_ev_per_angstrom": 0.018, "relaxed_positions_of_atoms_that_moved_over_0.15_angstrom": {"Al3": [7.22, 7.37, 9.52], "Al5": [3.95, 2.53, 1.17], "Al13": [5.84, 3.15, 3.81], "Al14": [-0.34, 1.85, 1.09], "Al17": [8.34, 4.9, 8.8], "Al19": [9.02, 8.19, 6.91], "O20": [9.98, 2.4, 5.05], "O21": [6.59, 9.48, 1.47], "O23": [0.53, 10.83, 1.54], "O24": [4.41, 10.62, 0.03], "O25": [5.0, 0.48, 8.2], "O28": [8.47, 3.98, 7.26], "O33": [6.15, 4.84, 0.4], "O35": [3.24, 4.16, 1.2], "O38": [8.67, 4.82, 4.83], "O42": [6.61, 9.28, 9.97], "O44": [8.09, 8.28, 8.34], "O45": [8.83, 2.27, 1.64], "O46": [7.3, 1.37, 7.43], "O53": [2.42, 1.69, 0.16], "O60": [8.75, 10.57, 9.45], "O64": [4.56, 2.87, 10.46], "O68": [7.15, 1.15, -0.2], "O69": [7.92, 3.62, 9.92], "O73": [7.39, 2.35, 4.27], "O78": [10.08, 1.63, 10.21], "O79": [9.92, 1.65, 7.61], "O83": [0.37, 2.26, 2.85], "O84": [1.93, 9.5, -0.04], "O86": [7.08, 5.97, 8.2], "O88": [5.56, 2.79, 2.11], "Zr94": [7.09, 2.94, 0.77], "Zr97": [9.25, 3.45, 3.33], "Zr109": [7.14, 10.1, 8.0], "Zr110": [8.43, 1.81, 9.09]}}, {"charge": "0", "unpaired_electrons": 1, "carriers": "on or beside the defect", "formation_energy_in_r2scan_ev": 0.67, "bonds_of_the_added_Zr": "O at 2.05, O at 2.06, O at 2.08, O at 2.09, O at 2.13, O at 2.24 Å", "atoms_with_most_spin": [{"atom": "Zr109", "spin": 0.41, "from_the_added_atom_angstrom": 3.0, "bonds": "O at 2.10, O at 2.18, O at 2.20, O at 2.24, O at 2.24, O at 2.26, O at 2.40, O at 2.42 Å"}, {"atom": "Zr110", "spin": 0.21}], "other_minima": [{"uncorrected_energy_over_this_in_hse06_ev": -0.44, "unpaired_electrons": 1, "carriers": "some trapped elsewhere in the film"}, {"uncorrected_energy_over_this_in_hse06_ev": 0.08, "unpaired_electrons": 1}], "unpaired_electrons_tried_in_either_method": [1], "starts": {"HSE06": 3, "r²SCAN": 9}, "largest_force_ev_per_angstrom": 0.043, "relaxed_positions_of_atoms_that_moved_over_0.15_angstrom": {"Al3": [7.23, 7.37, 9.52], "Al5": [3.95, 2.53, 1.16], "Al13": [5.84, 3.14, 3.79], "Al14": [-0.34, 1.85, 1.07], "Al17": [8.32, 4.87, 8.77], "Al19": [9.01, 8.19, 6.91], "O20": [9.99, 2.43, 5.07], "O21": [6.58, 9.48, 1.52], "O23": [0.54, 10.84, 1.56], "O24": [4.43, 10.62, 0.02], "O25": [5.04, 0.54, 8.21], "O28": [8.5, 4.05, 7.19], "O33": [6.15, 4.84, 0.4], "O35": [3.24, 4.16, 1.2], "O42": [6.65, 9.25, 10.02], "O44": [8.06, 8.25, 8.32], "O45": [8.84, 2.27, 1.64], "O46": [7.39, 1.41, 7.23], "O53": [2.44, 1.69, 0.15], "O57": [10.82, 8.17, 10.49], "O60": [8.86, 10.48, 9.44], "O64": [4.56, 2.88, 10.45], "O68": [7.16, 1.11, -0.13], "O69": [7.87, 3.58, 9.86], "O70": [8.9, 9.92, 6.57], "O73": [7.4, 2.37, 4.22], "O78": [10.05, 1.61, 10.23], "O79": [9.93, 1.64, 7.64], "O83": [0.37, 2.26, 2.85], "O84": [1.94, 9.52, -0.04], "O86": [7.06, 5.95, 8.2], "O88": [5.56, 2.78, 2.08], "Zr94": [7.11, 2.94, 0.75], "Zr97": [9.24, 3.45, 3.33], "Zr107": [3.57, 1.39, 9.42], "Zr109": [7.21, 10.15, 8.02], "Zr110": [8.35, 1.71, 9.07]}}, {"charge": "−1", "unpaired_electrons": 0, "carriers": "some trapped elsewhere in the film", "lowest_of_the_charges_tried_at_fermi_levels": "above 4.39 eV", "formation_energy_in_r2scan_ev": 3.93, "correction_included_in_hse06_ev": 0.04, "bonds_of_the_added_Zr": "O at 2.00, O at 2.04, O at 2.06, O at 2.08, O at 2.11, O at 2.19 Å", "trapped_pairs": [{"what": "a pair of electrons", "mainly_on": [{"atom": "Zr90", "share": 0.23, "from_the_added_atom_angstrom": 6.9, "bonds": "O at 2.11, O at 2.11, O at 2.17, O at 2.20, O at 2.20, O at 2.26 Å"}, {"atom": "Zr92", "share": 0.21, "from_the_added_atom_angstrom": 5.9, "bonds": "O at 2.04, O at 2.14, O at 2.21, O at 2.23, O at 2.23, O at 2.30, O at 2.30 Å"}, {"atom": "Zr96", "share": 0.19, "from_the_added_atom_angstrom": 6.0, "bonds": "O at 1.96, O at 2.07, O at 2.13, O at 2.15, O at 2.27, O at 2.57 Å"}]}], "other_minima": [{"uncorrected_energy_over_this_in_hse06_ev": 0.11, "unpaired_electrons": 0}, {"uncorrected_energy_over_this_in_hse06_ev": 0.46, "unpaired_electrons": 2}], "unpaired_electrons_tried_in_either_method": [0, 2], "starts": {"HSE06": 5, "r²SCAN": 18}, "largest_force_ev_per_angstrom": 0.049, "relaxed_positions_of_atoms_that_moved_over_0.15_angstrom": {"Al1": [7.74, 10.16, 0.19], "Al3": [7.18, 7.37, 9.51], "Al4": [2.44, 7.18, 2.03], "Al5": [3.91, 2.58, 1.12], "Al6": [7.25, 5.81, 1.07], "Al9": [3.24, 1.14, 4.18], "Al13": [5.8, 3.14, 3.79], "Al14": [-0.41, 1.78, 1.1], "Al17": [8.32, 4.92, 8.78], "Al19": [9.01, 8.17, 6.91], "O20": [9.9, 2.41, 5.05], "O21": [6.64, 9.46, 1.46], "O22": [3.81, 8.91, 9.26], "O24": [4.48, 10.7, 0.12], "O25": [5.04, 0.49, 8.19], "O27": [1.98, 1.87, 5.27], "O28": [8.49, 4.08, 7.2], "O33": [6.0, 4.81, 0.35], "O35": [3.16, 4.18, 1.13], "O37": [4.21, 10.22, 4.72], "O40": [4.32, 5.21, 8.69], "O41": [3.38, 7.22, 0.53], "O42": [6.63, 9.27, 9.96], "O43": [1.25, 5.9, 1.64], "O44": [8.1, 8.25, 8.34], "O45": [8.75, 2.25, 1.6], "O46": [7.34, 1.35, 7.38], "O52": [1.58, 5.71, 9.72], "O53": [2.42, 1.7, 0.12], "O55": [3.73, 9.22, 2.17], "O57": [10.9, 8.11, 10.52], "O60": [8.79, 10.52, 9.43], "O61": [8.2, 6.49, 10.71], "O63": [5.47, 7.13, 10.06], "O64": [4.64, 2.71, 10.47], "O65": [7.89, 4.49, 1.98], "O68": [7.17, 1.11, -0.24], "O69": [7.89, 3.59, 9.85], "O71": [3.15, 1.72, 2.49], "O73": [7.35, 2.34, 4.24], "O76": [0.04, 3.63, 0.74], "O78": [10.09, 1.58, 10.22], "O79": [9.93, 1.67, 7.62], "O83": [0.28, 2.2, 2.87], "O84": [1.99, 9.6, -0.05], "O86": [7.06, 5.98, 8.18], "O88": [5.5, 2.74, 2.1], "Zr90": [4.44, 7.24, 8.13], "Zr92": [2.06, 7.96, 9.68], "Zr94": [6.95, 2.95, 0.67], "Zr96": [4.13, 5.39, -0.33], "Zr97": [9.16, 3.45, 3.27], "Zr98": [10.63, 10.2, 10.53], "Zr107": [3.57, 1.33, 9.44], "Zr109": [7.11, 10.05, 7.97], "Zr110": [8.44, 1.75, 9.11]}}]}